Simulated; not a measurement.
{"formula": "BaIr4Sn6", "space_group": "I-42m", "property": "plasma frequency and Fermi velocity", "method": {"name": "r²SCAN", "program": "The DFT code and BoltzTraP2 26.3.1", "known_error": "In our tests on 28 metals, its plasma frequencies missed the measured ones by 13% in the median and were mostly too high, most of all in the magnets Fe and FeSn, at 1.7 and 2.6 times the measured."}, "notes": ["BoltzTraP2 interpolated the bands from 102 irreducible k-points. The sums over the Fermi surface are at 300 K, without spin–orbit coupling. The plasma frequency is Drude's, unscreened. All electrons are taken to have one mean free path λ, which isn't calculated. Correlations that make electrons heavier are left out."], "structure": {"cell": {"a": 7.116, "c": 9.68}, "sites": [["Ba", "2a", 0, 0, 0], ["Ir", "8i", 0.1756, 0.1756, 0.4165], ["Sn", "4c", 0, 0.5, 0], ["Sn", "8i", 0.1729, 0.1729, 0.6976]], "relaxed_in": "r²SCAN", "starting_structure": "a calculated one from the Open Quantum Materials Database"}, "values": {"plasma_frequency_eV": 2.85, "rms_fermi_velocity_1e5_m_per_s": 5.76, "resistivity_times_mean_free_path_1e-16_ohm_m2": 37.0, "lowest_plasma_frequency_eV": 1.47, "highest_plasma_frequency_eV": 3.33, "resistivity_times_mean_free_path_along_best_axis_1e-16_ohm_m2": 28.2, "resistivity_times_mean_free_path_along_worst_axis_1e-16_ohm_m2": 99.5}, "ground_state": {"method": "r²SCAN", "program": "dft", "energy_above_hull_meV_per_atom": 0, "magnetic_order": "none"}, "notes_on_the_results": {"notes": ["The plasma frequency is 3.33 eV in the ab plane and 1.47 along c, with a root mean square of 2.85. On their own k-mesh, these sums have 0.21 states per eV and atom at the Fermi level.", "The resistivity times λ is 28.2 × 10⁻¹⁶ Ω m² in the ab plane and 99.5 along c, with a harmonic mean of 37.0."]}, "run_times": {"this_property": ["r²SCAN single point with band energies (11 atoms, 192 k-points, bands at 40 k-points): 29 s on 4 vCPUs (AMD EPYC).", "r²SCAN single point with band energies, 2 runs (11 atoms, 192 k-points): 16 s (bands at 102 k-points) and 37 s (bands at 320 k-points) on 16 vCPUs (AMD EPYC).", "BoltzTraP2, band interpolation and Boltzmann transport, 2 runs (11 atoms, 3 bands): 5 s (40 irreducible k-points) and 5 s (102 irreducible k-points) on 4 vCPUs (AMD EPYC).", "Together these used 17 vCPU-minutes."]}}